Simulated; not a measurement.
{"formula": "Ti5Sb3S", "space_group": "P6_3/mcm", "property": "Mössbauer parameters", "of": {"nucleus": "121Sb"}, "method": {"name": "r²SCAN", "program": "dft", "known_error": "In our tests its isomer shifts missed 16 measured ones by 0.5 mm/s on average, and its quadrupole couplings missed 83 measured ones of various elements, three of them Sb's, by 10% in the median."}, "notes": ["The parameters are for atoms at rest. Velocities are for the γ ray of 37.13 keV. The coupling is eQVzz, for the ground level's tabulated quadrupole moment Q of −543 mb (Stone, IAEA, INDC(NDS)-0833, 2021).", "The isomer shift is against InSb, from the density at the nucleus by a straight line that is fitted to the measured shifts of 16 sites. In our tests that line put InSb itself at +0.47 mm/s, and not at zero. How well it ranks similar crystals hasn't been tested.", "Spin–orbit coupling is left out, which can move the gradients at and beside Sb. In our tests it moved some heavy elements' by next to nothing, and Bi's in Bi₂Se₃ by over half."], "structure": {"cell": {"a": 7.985, "c": 5.814}, "sites": [["Ti", "4d", "1/3", "2/3", 0], ["Ti", "6g", 0.2454, 0, 0.25], ["Sb", "6g", 0.5988, 0, 0.25], ["S", "2b", 0, 0, 0]], "relaxed_in": "r²SCAN", "starting_structure": "a guess, made by putting other elements into another crystal's structure, and relaxing or resizing it with learned potentials"}, "values": {"sites": {"Sb": {"isomer_shift_mm_per_s": 1.67, "quadrupole_coupling_mm_per_s": -7.83, "Vzz_1e21_V_per_m2": 17.9, "asymmetry": 0.35, "Vzz_axis": "along c"}}}, "ground_state": {"method": "r²SCAN", "program": "dft", "energy_above_hull_meV_per_atom": 49, "magnetic_order": "none"}, "notes_on_the_results": {"notes": ["By Löwdin's projections, Sb's valence shell holds 1.55 s and 3.79 p electrons, of which the p orbital along the axis of Vzz holds 1.19 electrons, and the two across it 1.30 each on average. These counts move charge from anions to cations, so they compare only between sites with like neighbours, and to about 0.03 electron. In our tests an imbalance of under 0.2 electron followed the gradient poorly. In a few test crystals an s electron was worth about −19 mm/s of shift, and a p electron +1."]}, "run_times": {"this_property": ["r²SCAN single point with electric field gradients, 2 runs (18 atoms): 8 s (441 k-points) and 24 s (704 k-points) on 16 vCPUs.", "r²SCAN single point (18 atoms, 441 k-points): 25 s on 16 vCPUs (Intel Xeon).", "Together these used 15 vCPU-minutes."]}}